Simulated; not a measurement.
{"formula": "Cs5Au2HCl", "space_group": "Cmcm", "property": "orbital make-up of the electronic states", "method": {"name": "r²SCAN+rVV10, with Löwdin's projections of the states", "program": "our DFT code", "known_error": "In our tests on 61 crystals, our DFT code and VASP agreed within 0.05 eV on a centre and 1 point on a share nine times in ten, but another choice of orbitals often changes a share by 10 to 60% of itself, and typically moves a centre by 0.1 eV, or by 0.3 for an early metal's d and 0.7 for a metal's p."}, "notes": ["Our DFT code projects the states on free atoms' orbitals, made orthogonal by Löwdin's method, and our own script averages over energy, so counts and shares are approximate.", "A shell's centre is the mean energy of the middle 80% of its filled states, over all its element's atoms, and its marks are the means around their 10% and 90% points. Its count includes its share of the bonds, so a formally empty shell has one too.", "Energies are from the Fermi level, and states are counted down to −12 eV, or −17 for Cs 5p and Cl 3p. A shell may have gaps between its marks, so its centre is a mean and needn't be a level. Weight in a distant band can pull a mark far out, and the centre too.", "Densities of states are of both spins, and are converged to about 5%, except beside narrow peaks and in dips. Those at the Fermi level are averaged over about 0.1 eV, so beside a steep edge they take in its tail.", "The empty d shell of Cs isn't projected on, though those of Ca, Sr and Ba are. So the other atoms' figures take in part of that weight, and can read up to about a fifth higher than they would beside one of those three.", "These states are calculated without spin–orbit coupling, which would split Au 5d and Cs 5p."], "caution": "Some of these results are doubtful; see the notes after them.", "values": {"filled_shells": {"Cs 5p": {"electrons_per_atom": 6.0, "centre_eV": -10.99, "lower_mark_eV": -11.5, "upper_mark_eV": -10.6}, "Au 5d": {"electrons_per_atom": 9.9, "centre_eV": -4.48, "lower_mark_eV": -4.6, "upper_mark_eV": -4.4}, "H 1s": {"electrons_per_atom": 1.6, "centre_eV": -3.04, "lower_mark_eV": -3.9, "upper_mark_eV": -2.6}, "Cl 3p": {"electrons_per_atom": 5.8, "centre_eV": -5.31, "lower_mark_eV": -5.5, "upper_mark_eV": -5.2}}, "states_at_the_fermi_level_per_eV_per_atom": 0.44, "mean_states_per_eV_per_atom_in_ranges_from_the_fermi_level": {"−1.5 to 0 eV": 0.074, "−0.3 to 0 eV": 0.29, "0 to 0.3 eV": 0.56, "0 to 1.5 eV": 0.77}, "shares_at_the_fermi_level_percent": {"H 1s": 1, "Cl 3p": 1, "the rest": 98}, "states_at_the_fermi_level_per_eV_per_atom_of_its_element": {"Au 5d": 0.006, "H 1s": 0.051, "Cl 3p": 0.028}}, "structure": {"cell": {"a": 5.59, "b": 19.64, "c": 12.729}, "sites": [["Cs", "4a", 0, 0, 0], ["Cs", "4c", 0, 0.1296, 0.25], ["Cs", "4c", 0, 0.4707, 0.25], ["Cs", "8f", 0, 0.1951, 0.5953], ["Au", "8f", 0, 0.3856, 0.5606], ["H", "4c", 0, 0.9408, 0.25], ["Cl", "4c", 0, 0.2962, 0.25]], "relaxed_in": "r²SCAN+rVV10", "starting_structure": "a calculated one from the Alexandria database"}, "ground_state": {"method": "r²SCAN+rVV10", "program": "our DFT code", "energy_above_hull_meV_per_atom": 63, "magnetic_order": "none"}, "notes_on_the_results": {"notes": ["Within 1.5 eV of the Fermi level the density of states, per eV and atom and averaged over about 0.1 eV, is highest (1.05) at +1.45 eV. Unaveraged, it is under 0.002, as in a gap or a very light band, from about −2.53 to −0.48 eV.", "The rest of the states lies in shells that aren't named, such as most elements' outer s, or in no orbital, as between the atoms. At the Fermi level it is so large that the named shells are a poor description. Most metals' empty p shells aren't projected on, so their neighbours' counts and shares take in part of that weight.", "The remaining notes are on the crystal's structure and ground state.", "The crystal's relaxation began in space group Cmc2_1 with 18 atoms in the primitive cell, and ended within 0.03 Å of the higher symmetry of space group Cmcm."]}, "run_times": {"this_property": ["Our DFT code, r²SCAN+rVV10 single point with density of states (18 atoms, 147 k-points, 864-point k-mesh for the density of states): 6.5 min on 16 vCPUs (Intel Xeon)."]}}